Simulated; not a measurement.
{"formula": "Sc3Fe2Ge4", "space_group": "P-1", "property": "magnetic moments under pressure", "method": {"name": "r²SCAN, from cells of slightly less and more volume with the shape and atoms relaxed, at 0 K", "program": "dft", "known_error": "In our tests of r²SCAN on three strongly magnetic metals, the net moment's fall with pressure was within 12% of the measured one in two of them, but three times too small in YFe₂, and in 29 crystals whose d ln m/d ln V was 1 or more, another meta-GGA found no magnetic order in half, and typically differed by a factor of two in the rest."}, "notes": ["The remaining notes are on the crystal's structure and ground state.", "r²SCAN puts the magnetic metals Cr, Fe and Co too low in energy beside many of their compounds, so one that has been made can seem unstable, most of all where that element is among its competing phases.", "r²SCAN can give a metal moments that are too large, or that the real one lacks, and can choose the wrong order."], "caution": "The crystal's structure or ground state is in some doubt; see the notes after the results.", "structure": {"cell": {"a": 3.947, "b": 5.659, "c": 7.779, "alpha": 108.16, "beta": 90.46, "gamma": 109.4}, "sites": [["Sc", "1a", 0, 0, 0], ["Sc", "2i", 0.3674, 0.7482, 0.305], ["Fe", "2i", 0.3365, 0.6037, 0.6183], ["Ge", "2i", 0.0568, 0.1502, 0.3914], ["Ge", "2i", 0.2996, 0.5901, 0.9248]], "relaxed_in": "r²SCAN", "starting_structure": "a calculated one from the Alexandria database"}, "values": {"log_moment_slope_with_log_volume": 0.95, "hydrostatic_bulk_modulus_GPa": 97.9}, "ground_state": {"method": "r²SCAN", "program": "dft", "energy_above_hull_meV_per_atom": 42, "magnetic_order": "antiferromagnetic"}, "notes_on_the_results": {"notes": ["With 2% less and more volume (steps of 0.02 in ln V), and the shape and atoms relaxed, in the same magnetic order, the pressure changes by +2.04 and −1.88 GPa, which is a bulk modulus of 97.9 GPa. Each 1% of volume changes a by 0.22%, b by 0.43% and c by 0.31%, and the angles too.", "The integral of the spin density's size, which is 0.68 μB per atom, changes by −1.94% when squeezed and by +1.85% when stretched, so d ln m/d ln V is 0.95.", "The remaining notes are on the crystal's structure and ground state.", "The crystal's relaxation began in space group C2/m with 9 atoms in the primitive cell, and didn't keep that symmetry.", "Against the structure on which the magnetic orders were first compared, the lowest one's relaxation strains the crystal by up to 2.8% and shifts atoms by up to 0.14 Å."]}, "run_times": {"this_property": ["r²SCAN relaxation in a fixed cell, 9 runs (18 atoms, 324 k-points, spin-polarised): from 73 s (3 steps) to 4.2 min (4 steps) on 16 vCPUs, summing to 27 min."]}}